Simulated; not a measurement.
{"formula": "Tl3Sr2NpS6", "space_group": "C2/m", "property": "magnetic ground state among collinear orders", "method": {"name": "r²SCAN+rVV10", "program": "dft", "known_error": "On compounds of Ce, Yb and the actinides in our tests, it told rightly whether a magnet has a net moment or is an antiferromagnet in 29 of 41, and gave moments to 30 of 43 that have no magnetic order."}, "notes": ["The moments are spins alone, and a site's is that within a sphere whose radius is about 0.4 of its atom's shortest bond.", "A label such as S1 counts that element's sites, in the structure's order.", "The values with spin–orbit coupling rest on a further run, with no atom moved and the spins started along c. All the others leave it out. A small change in an actinide's spin doesn't show that the coupling matters little.", "A partly filled 5f shell has several states in r²SCAN, and a calculation can end in one that is up to 0.1 eV per atom above the lowest, with another gap and another ranking of the magnetic orders.", "The moments on neptunium are the spins alone, without the orbital moment, which opposes the spin and is usually as large or larger. The real moments on neptunium, and their order, may be quite different, or they may vanish.", "r²SCAN puts the filled 5f levels of neptunium too high and the empty ones too low, so the real gap may be much wider than r²SCAN's."], "caution": "Some of these results are doubtful; see the notes after them.", "structure": {"cell": {"a": 7.288, "b": 12.475, "c": 7.667, "beta": 108.08}, "sites": [["Tl", "2a", 0, 0, 0], ["Tl", "4g", 0, 0.3315, 0], ["Sr", "4h", 0, 0.1646, 0.5], ["Np", "2d", 0, 0.5, 0.5], ["S", "4i", 0.2736, 0, 0.7203], ["S", "8j", 0.2157, 0.3526, 0.7042]], "relaxed_in": "r²SCAN+rVV10", "starting_structure": "a calculated one from the Alexandria database"}, "values": {"magnetic_order": "antiferromagnetic", "kind_of_order_is_decided_in_this_method": true, "net_moment_μB_per_formula_unit": 0.0, "site_moments_μB": {"Np": [2.39, -2.39], "S1": [0.03, -0.03], "S2": [0.09, -0.09]}, "with_spin_orbit": {"sizes_of_spin_moments_μB": {"Np": 2.2}}, "without_it_on_the_same_k_points": {"sizes_of_spin_moments_μB": {"Np": 2.39}}, "list_of_orders": [{"order": "the ground state's order (spins opposed in none of the Np–Np pairs at 7.22 Å and all at 7.67 Å)", "energy_meV_per_magnetic_atom": -5.5}, {"order": "spins opposed in all of the Np–Np pairs at 7.22 Å and all at 7.67 Å", "energy_meV_per_magnetic_atom": -4.7}, {"order": "spins opposed in half of the Np–Np pairs at 7.22 Å and none at 7.67 Å", "energy_meV_per_magnetic_atom": -2.5}, {"order": "spins opposed in half of the Np–Np pairs at 7.22 Å and all at 7.67 Å", "energy_meV_per_magnetic_atom": -2.0}, {"order": "parallel spins", "energy_meV_per_magnetic_atom": 0}]}, "ground_state": {"method": "r²SCAN+rVV10", "program": "dft", "energy_above_hull_meV_per_atom": 43}, "notes_on_the_results": {"notes": ["By their coarse meshes of k-points, the list's energies can be several meV off.", "Spins are parallel out to 7.29 Å, and opposed in all of the Np–Np pairs at 7.67 Å and in all at 8.79 Å. The spins form alternating (001) layers, 7.3 Å apart. With its spins parallel, the net moment is 2.00 μB per formula unit, which counts the spin outside the spheres too.", "This is the lowest state found from seven collinear starts. The list's distances and energies, per Np, are from rougher runs with fewer k-points, on the structure relaxed from parallel spins. With the full k-points, and relaxed only where that promised a gain, this state lies 4.9 meV per Np below parallel spins. Relaxing this order promised next to no gain, so its structure is the one to which the parallel start relaxed. The list leaves out further states, from −0.9 up."]}}